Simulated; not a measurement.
{"formula": "Y3Pd12Ag", "space_group": "P4/mmm", "property": "optical response and colour of a metal", "method": {"name": "r²SCAN", "program": "dft", "known_error": "In our tests on 21 metals, its reflectance near 633 nm missed the measured one by 4 percentage points in the median, but by 19 to 28 in copper, TiN and AuAl₂, and in an earlier test by 38 in VN."}, "notes": ["The spectrum is that of independent particles, without local fields or spin–orbit coupling. The free electrons' damping isn't calculated, but taken as 0.1 eV. The transitions between bands are smeared by 0.1 eV, and their lifetimes, which would smooth peaks and dips, are left out.", "A reflectance is a flat surface's at normal incidence, and the colour is that of its mirror reflection in daylight. They and ε are means over polarisations. The film is free-standing and has that mean ε, and the sunlight is AM1.5G. The sphere is far smaller than the wavelength, and a value for a range is a mean over photon energy. The dip is the lowest clear local minimum from 390 to 750 nm, and its place is only rough.", "The lowest plasmon is taken as the first energy at which ε₁ rises through zero with an ε₂ under 2, or under 5 if that zero is sharp. The strongest peak of energy loss can lie far higher. Over 8 eV ε₁ often grazes zero, so the plasmon can be many eV wide, and another zero could have counted. Its energy hasn't been tested against measurement."], "structure": {"cell": {"a": 4.075, "c": 16.159}, "sites": [["Y", "1a", 0, 0, 0], ["Y", "2g", 0, 0, 0.255], ["Pd", "1c", 0.5, 0.5, 0], ["Pd", "1d", 0.5, 0.5, 0.5], ["Pd", "2h", 0.5, 0.5, 0.254], ["Pd", "4i", 0, 0.5, 0.1269], ["Pd", "4i", 0, 0.5, 0.3806], ["Ag", "1b", 0, 0, 0.5]], "relaxed_in": "r²SCAN", "starting_structure": "a calculated one from the Alexandria database"}, "values": {"unscreened_plasma_energy_of_free_electrons_eV": 3.8, "least_unscreened_plasma_energy_over_polarisations_eV": 2.9, "polarisation_of_plasmon_and_onset": "across c", "lowest_plasmon_eV": 8.38, "interband_onset_eV": null, "reflectance_percent": {"450 nm": 54, "550 nm": 47, "633 nm": 44, "650 nm": 43}, "permittivity_at_633_nm": {"ε1": 7.5, "ε2": 15}, "dip_in_reflectance": {"wavelength_nm": 660, "reflectance_percent": 43}, "interband_ε2": {"0.5 eV": 42, "0.75 eV": 27, "1 eV": 22, "1.25 eV": 16, "1.5 eV": 17, "2 eV": 15, "3 eV": 19, "5 eV": 8.3}, "colour_CIELAB": {"L*": 74, "a*": -1, "b*": -7, "C*": 7}, "sunlight_absorbed_by_an_opaque_piece_percent": 47, "daylight_through_a_10_nm_film_percent": 24, "width_of_hyperbolic_range_eV": 0.0, "absorption_of_a_small_sphere_in_water_um2_per_um3": {"400 to 700 nm": 11, "700 to 1350 nm": 7.4}, "mean_interband_ε2_from_800_to_2500_nm": 23}, "ground_state": {"method": "r²SCAN", "program": "dft", "energy_above_hull_meV_per_atom": 14, "magnetic_order": "none"}, "notes_on_the_results": {"notes": ["The free electrons' plasma energy is 3.80 eV (4.2 across c and 2.9 along c). The plasmon is given for light polarised across c, where the crystal conducts best. That polarisation's ε₁ first rises through zero at 1.21 eV, but with an ε₂ of 16 that is too damped to count as a plasmon. The lowest zero that is sharp, or has little loss, is the plasmon at 8.38 eV.", "Up to 8 eV, the mean ε₂ of the transitions between bands has a local peak of 22 at 2.6 eV. For light polarised across c, the ε₂ of the transitions between bands is already over 1 at 0.3 eV, the lowest energy that is looked at, so no onset is given. A clear window, in which it stays under 1 just above the plasmon, is looked for only where the plasmon lies under 5 eV.", "At 633 nm, depending on the polarisation, it reflects 42% across c and 47% along c, a contrast of 5 points.", "The absorption of a small sphere of it in water has no strong, clear peak between 0.5 and 5 eV, but rises to 64 μm² per μm³ by 5 eV. The sphere's plasmon needs ε₁ near −3.5 and a small ε₂.", "From 1.22 eV to 1.30 eV, ε₁ is negative for one polarisation and positive for another, and that is the widest of several such stretches. But to count as hyperbolic it has to be larger in size than ε₂ in both, and no such range is 0.05 eV wide. Within that stretch it comes nearest at 1.27 eV, where ε is 1.8 + 16i across c and −1.7 + 17i along c."]}, "run_times": {"this_property": ["r²SCAN single point with independent-particle optics (16 atoms, 256 k-points, 128-point k-mesh for the optics, 291 bands, k·p interpolation between the k-points): 5.0 min on 4 vCPUs (Intel Xeon)."]}}